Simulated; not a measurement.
{"reaction": "ZrCl3(NHEt) → ZrHCl3 + HN=CHMe", "what": "β-Hydride elimination from NHEt in trichloro(ethylamido)zirconium, in the gas", "ligands": {"NHEt": "ethylamido"}, "about": "Each species is calculated as one uncharged molecule in vacuum, in its lowest form found, whatever its form in a real solid, liquid or vapour. Molecules are chosen to fill series, and some have never been made.", "series": ["β-Hydride elimination from NHEt in MCl3(NHEt), in the gas", "β-Hydride elimination from X in ZrCl3X, in the gas"], "method": {"program": "The DFT code, in Gaussian basis sets, with all electrons and scalar relativity (X2C).", "structures": "Shapes, conformers and spins were searched with the learned potential OrbMol-v2. The lowest few of each spin were then relaxed in PBE0-D3(BJ), which also gave the harmonic vibrations. That used x2c-TZVPPall on C and H, and the energies' basis on other atoms.", "energies": "Single points on those structures, each with a search for lower electronic states, in x2c-TZVPPall (quadruple zeta from K on) with added diffuse functions, and with no counterpoise correction. Open shells are unrestricted, and so is a singlet where that lowers it. Each species has the spin that is lowest in ωB97M-V, which is the main method. ωB97M(2) is a double hybrid.", "CCSD(T)": "On restricted Hartree–Fock orbitals, in x2c-TZVPPall, plus MP2's change on going to x2c-QZVPPall with added diffuse functions. Hf to Hg instead have cc-pwCVTZ-PP and cc-pwCVQZ-PP, with core potentials. The valence is correlated, with any shells just under it, and the rest is frozen. It isn't extrapolated to a complete basis.", "thermal_terms": "An ideal gas at 1 bar, of rigid rotors with PBE0-D3(BJ)'s unscaled harmonic vibrations. The entropy of modes under about 100 cm⁻¹ is damped by Grimme's formula. Only one conformer counts, so entropies and free energies of floppy molecules are rough. All the methods share these terms, and the spin–orbit shift.", "charges_and_bond_orders": "Intrinsic charges and spin populations come from the DFT code's own form of intrinsic atomic orbitals, and bond orders are Wiberg–Mayer indices in similar orbitals.", "spin_orbit_coupling": "Its shift is that of self-consistent two-component PBE0, in a triple-zeta basis with spin–orbit core potentials on heavy atoms. A light degenerate radical has its first-order lowering instead, and a free F, Cl or Br atom has its hydride's shift plus that lowering (an atom's from the DFT code's built-in PBE atom)."}, "check_against_measurements": "This kind of step is unchecked, as the check had no such case. On 16 measured enthalpies of reductive elimination (of H2, CH4, SiH4 or a halogen, mostly from groups 13 and 14), ωB97M-V is off by a mean of 11 kJ/mol (3.7%), and passes the marks that were set beforehand.", "check_of_the_search": "Of 139 random reactions that were searched again, with 2.5 times the effort and other random starts, 0 of 263 species and 2 of 32 saddles came out over 4 kJ/mol lower. The largest fall in a barrier was 41 kJ/mol (13%). The reaction enthalpies moved by a mean of 0.1 kJ/mol (0.04%). That leaves out 1 whose repeat hadn't ended.", "products_less_reactants": {"enthalpy_at_298_K_kJ_per_mol": {"ωB97M-V": 218.4, "PBE0-D3(BJ)": 232.1, "r²SCAN-D4": 228.2, "ωB97M(2)": 225.4, "CCSD(T)": 222.0}, "agreement": "The 5 values agree on its sign. They span 14 kJ/mol, or 6% of ωB97M-V's.", "its_parts_kJ_per_mol": {"ωB97M-V electronic energy": 237.1, "spin–orbit shift": 0.0, "PBE0-D3(BJ) zero-point energy": -19.1, "heating to 298 K": 0.4}, "PBE0-D3(BJ)_entropy_at_298_K_J_per_mol_K": 157, "ωB97M-V_Gibbs_energy_at_1_bar_kJ_per_mol": {"298 K": 172, "500 K": 137, "700 K": 103}, "D3(BJ)_dispersion's_part_of_PBE0's_value_kJ_per_mol": 13.4}, "barrier": {"path": "One step, in the reactant's spin, in which a hydrogen moves from the ligand's β carbon to the centre, through a four-membered ring. No other mechanism was searched, and one may be faster.", "search": "It's the lowest found in 16 tries with the learned potential OrbMol-v2, refined in PBE0-D3(BJ). It was followed downhill to both sides in PBE0-D3(BJ) too.", "check_against_measurements": "This reaction counts as unchecked, as the check had too few cases like it. A check on 9 measured activation energies (of β-hydride elimination from alkyls of B, Al and Ga, and of the decay of SiH4, Si2H6 and GeH4) missed its marks, as only 5 gave a saddle in PBE0. With ωB97M-V added for such saddles, 9 of the same cases give one, and ωB97M-V is off by a mean of 10 kJ/mol (6.3%), and most on Si2H6, whose saddle lies under its products. Its changes between like molecules are 83% off, and too few are clear for a verdict.", "notes": ["In enthalpy the saddle lies below the separate products, so parting those takes more than this barrier."], "from_the_separate_reactants_to_the_saddle_without_tunnelling": {"enthalpy_at_298_K_kJ_per_mol": {"ωB97M-V": 158.8, "PBE0-D3(BJ)": 164.4, "r²SCAN-D4": 157.9, "ωB97M(2)": 164.0, "CCSD(T)": 163.0}, "agreement": "The 5 values agree on its sign. They span 6 kJ/mol, or 4% of ωB97M-V's.", "its_parts_kJ_per_mol": {"ωB97M-V electronic energy": 172.8, "spin–orbit shift": 0.0, "PBE0-D3(BJ) zero-point energy": -12.2, "heating to 298 K": -1.9}, "PBE0-D3(BJ)_entropy_at_298_K_J_per_mol_K": -14, "ωB97M-V_Gibbs_energy_at_1_bar_kJ_per_mol": {"298 K": 163, "500 K": 165, "700 K": 166}, "D3(BJ)_dispersion's_part_of_PBE0's_value_kJ_per_mol": -0.5}, "saddle_in_PBE0-D3(BJ)": {"imaginary_wavenumber_cm⁻¹": 156, "breaking": [{"bond": "C–H", "length_Å": 2.017, "order": 0.15}, {"bond": "Zr–N", "length_Å": 2.283, "order": 0.44}], "forming": [{"bond": "Zr–H", "length_Å": 1.875, "order": 0.67}], "moving_hydrogen's_intrinsic_charge_e": -0.24, "centre's_intrinsic_charge_e": 1.24, "atoms_Å": "Zr 0.000 0.000 0.000; Cl 1.744 1.517 0.440; Cl -0.493 -0.872 2.113; Cl -1.485 1.414 -1.186; C 0.446 -2.692 -2.830; C 0.003 -2.353 -1.454; N -1.056 -1.671 -1.142; H 0.008 -2.026 -3.572; H 0.133 -3.719 -3.045; H 1.532 -2.661 -2.902; H 0.494 -2.892 -0.646; H 1.347 -0.964 -0.877; H -1.524 -1.283 -1.959"}}, "rates": {"method": "Transition-state theory for this one path, with no tunnelling or recrossing. It's capped where the step or its reverse would outrun the collisions of hard spheres 5 Å across. It's the forward rate alone, in the high-pressure limit, so a small molecule at a reactor's pressure can be far slower, and a surface far faster. The rates aren't checked against measurements, and an error of 10 kJ/mol changes one 8-fold at 300 °C. The methods share their entropies, whose error can be tenfold too, and isn't in the spread.", "200 °C": {"log10_of_the_rate_per_s": {"ωB97M-V": -5.8, "PBE0-D3(BJ)": -7.4, "r²SCAN-D4": -6.9, "ωB97M(2)": -6.6, "CCSD(T)": -6.2}, "spread_across_methods_in_powers_of_ten": 1.5, "in_ωB97M-V": {"set_by": "the products' parting", "ΔH_kJ_per_mol": 217, "log10_of_the_prefactor_of_exp(−ΔH/RT)_per_s": 18.1}}, "300 °C": {"log10_of_the_rate_per_s": {"ωB97M-V": -2.0, "PBE0-D3(BJ)": -2.9, "r²SCAN-D4": -2.5, "ωB97M(2)": -2.5, "CCSD(T)": -2.4}, "spread_across_methods_in_powers_of_ten": 0.9, "in_ωB97M-V": {"set_by": "the saddle", "ΔH_kJ_per_mol": 158, "log10_of_the_prefactor_of_exp(−ΔH/RT)_per_s": 12.4}}, "400 °C": {"log10_of_the_rate_per_s": {"ωB97M-V": 0.3, "PBE0-D3(BJ)": -0.2, "r²SCAN-D4": 0.3, "ωB97M(2)": -0.1, "CCSD(T)": -0.1}, "spread_across_methods_in_powers_of_ten": 0.5, "in_ωB97M-V": {"set_by": "the saddle", "ΔH_kJ_per_mol": 158, "log10_of_the_prefactor_of_exp(−ΔH/RT)_per_s": 12.5}}}, "species": [{"species": "ZrCl3(NHEt)", "name": "trichloro(ethylamido)zirconium", "formula": "C2H6Cl3NZr", "spin": "singlet", "starts_relaxed": {"by the learned potential": 24, "by DFT, until clearly higher": 2}, "in_PBE0-D3(BJ)": {"bonds_to_the_centre": [{"ligand": "Cl", "count": 2, "distances_Å": {"Zr–Cl": 2.35}, "bond_order": 0.96, "relaxed_force_constant_N_per_m": 222, "ligand's_intrinsic_charge_e": -0.39}, {"ligand": "Cl", "count": 1, "distances_Å": {"Zr–Cl": 2.337}, "bond_order": 1.02, "relaxed_force_constant_N_per_m": 232, "ligand's_intrinsic_charge_e": -0.36}, {"ligand": "NHEt", "count": 1, "distances_Å": {"Zr–N": 1.974}, "bond_order": 1.17, "relaxed_force_constant_N_per_m": 357, "ligand's_intrinsic_charge_e": -0.19}], "angles_degrees": {"Cl–Zr–Cl": [109, 113], "Cl–Zr–N": [106, 107, 108]}, "centre's_charge_e": {"intrinsic": 1.32, "Bader": 2.38}, "dipole_moment_D": 3.46, "highest_filled_level_eV": -7.8, "orbital_gap_eV": 5.74, "zero_point_energy_kJ_per_mol": 224.6, "entropy_at_298_K_J_per_mol_K": 451, "strongest_harmonic_infrared_bands_[cm⁻¹,km/mol]": [[403, 89], [417, 120], [514, 102], [650, 89], [3049, 51]], "atoms_Å": "Zr 0.000 0.000 0.000; Cl 1.987 0.956 -0.812; Cl 0.358 -0.752 2.197; Cl -1.858 1.402 -0.207; C 1.258 -2.760 -2.615; C 0.707 -2.617 -1.210; N -0.330 -1.599 -1.110; H 1.679 -1.814 -2.960; H 0.471 -3.058 -3.311; H 2.041 -3.520 -2.647; H 0.326 -3.575 -0.842; H 1.523 -2.344 -0.528; H -1.144 -1.803 -1.675"}}, {"species": "ZrHCl3", "name": "trichlorohydridozirconium", "formula": "HCl3Zr", "spin": "singlet", "starts_relaxed": {"by the learned potential": 16, "by DFT, until clearly higher": 3}, "in_PBE0-D3(BJ)": {"bonds_to_the_centre": [{"ligand": "H", "count": 1, "distances_Å": {"Zr–H": 1.824}, "bond_order": 0.87, "relaxed_force_constant_N_per_m": 175, "ligand's_intrinsic_charge_e": -0.27}, {"ligand": "Cl", "count": 3, "distances_Å": {"Zr–Cl": 2.316}, "bond_order": 1.07, "relaxed_force_constant_N_per_m": 245, "ligand's_intrinsic_charge_e": -0.32}], "angles_degrees": {"Cl–Zr–Cl": [113, 114], "Cl–Zr–H": [105]}, "centre's_charge_e": {"intrinsic": 1.24, "Bader": 2.3}, "dipole_moment_D": 0.15, "highest_filled_level_eV": -9.16, "orbital_gap_eV": 6.48, "zero_point_energy_kJ_per_mol": 25.2, "entropy_at_298_K_J_per_mol_K": 346, "strongest_harmonic_infrared_bands_[cm⁻¹,km/mol]": [[384, 12], [397, 59], [504, 295], [1745, 245]], "atoms_Å": "Zr 0.000 0.000 0.000; H 0.435 -1.769 0.099; Cl 0.145 0.534 -2.249; Cl 1.575 1.089 1.302; Cl -2.151 0.147 0.848"}}, {"species": "HN=CHMe", "name": "ethanimine", "formula": "C2H5N", "smiles": "CC=N", "spin": "singlet"}], "run_times": ["search over shapes, conformers and spins, with the learned potential OrbMol-v2, 3 runs (5 to 13 atoms): 21 to 61 s each on 4 vCPUs (AMD EPYC).", "PBE0-D3(BJ) relaxations and vibrations, in the DFT code (13 atoms): 210 s on 8 vCPUs (AMD EPYC).", "single points in four functionals, with PBE0's charges and bond orders, in the DFT code, 2 runs (13 atoms): 124 to 128 s each on 8 vCPUs (AMD EPYC).", "PBE0-D3(BJ) relaxations and vibrations, in the DFT code, 2 runs (5 to 8 atoms): 80 to 275 s each on 4 vCPUs (AMD EPYC).", "single points in four functionals, with PBE0's charges and bond orders, in the DFT code, 2 runs (5 to 8 atoms): 29 to 81 s each on 4 vCPUs (AMD EPYC).", "PBE0 single points without and with spin–orbit coupling, in the DFT code, 4 runs (5 to 13 atoms): 7 to 23 s each on 4 vCPUs (AMD EPYC).", "CCSD(T) in a triple-zeta basis, and MP2 in a quadruple-zeta one, in the DFT code, 2 runs (13 atoms): 196 to 257 s each on 16 vCPUs (AMD EPYC).", "CCSD(T) in a triple-zeta basis, and MP2 in a quadruple-zeta one, in the DFT code, 2 runs (5 to 8 atoms): 14 to 27 s each on 8 vCPUs (AMD EPYC).", "search for the saddle point, with the learned potential OrbMol-v2 (13 atoms): 176 s on 4 vCPUs (AMD EPYC).", "PBE0-D3(BJ) saddle search and vibrations, in the DFT code (13 atoms): 737 s on 8 vCPUs (AMD EPYC)."]}